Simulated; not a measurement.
{"formula": "Ba3SrSi2", "space_group": "Pmc2_1", "property": "band gap", "method": {"name": "HSE06, without phonons or spin–orbit coupling, but for the values that name the coupling", "program": "dft"}, "structure": {"cell": {"a": 5.372, "b": 10.114, "c": 8.278}, "sites": [["Ba", "2a", 0, 0.0798, 0], ["Ba", "2a", 0, 0.3345, 0.3673], ["Ba", "2b", 0.5, 0.1685, 0.6642], ["Sr", "2b", 0.5, 0.4166, 0.0308], ["Si", "2a", 0, 0.3514, 0.7741], ["Si", "2b", 0.5, 0.1528, 0.2586]], "relaxed_in": "r²SCAN", "starting_structure": "a calculated one from the Alexandria database"}, "values": {"band_gap_eV": 0.59, "gap_type": "direct", "valence_top_at": "Γ", "conduction_bottom_at": "Γ", "least_direct_gap_eV": 0.59, "band_gap_with_spin_orbit_eV": 0.6}, "ground_state": {"method": "r²SCAN", "program": "dft", "energy_above_hull_meV_per_atom": 34, "band_gap_eV": 0.41, "magnetic_order": "none"}, "notes_on_the_results": {"notes": ["The gap with spin–orbit coupling is HSE06's, plus the 0.01 eV that the coupling adds to the gap in r²SCAN on this structure."], "on_the_method": {"known_error": "In our tests on 27 semiconductors to which it gave under 1 eV, HSE06 missed the measured gap by 0.2 eV on average."}}, "run_times": {"this_property": ["HSE06 single point with band energies (12 atoms, 32 k-points, bands at 2 k-points): 21 s on 32 vCPUs (AMD EPYC).", "r²SCAN+SOC single point with band energies (12 atoms, 32 k-points, with a search for the band edges over many further k-points): 97 s on 16 vCPUs (AMD EPYC).", "Together these used 37 vCPU-minutes.", "Of these, the runs added for a study of the band edges with spin–orbit coupling (methods run: r²SCAN+SOC) used 26 vCPU-minutes.", "A calculation may also rest on runs that weren't added for it."]}}